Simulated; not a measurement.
{"formula": "TiSe3", "space_group": "P2_1/m", "property": "effective masses", "method": {"name": "r²SCAN+rVV10 without spin–orbit coupling or phonons, as the bare bands' conductivity masses, averaged over each edge's carriers at 300 K", "program": "The DFT code and BoltzTraP2 26.3.1"}, "notes": ["The layers lie in the ab plane.", "A carrier's mass is the harmonic mean over directions.", "The distance to the next band is the least at one k-point, among the states within 0.1 eV of the edge.", "Coordinates of k are in the reciprocal axes of the conventional cell."], "caution": "Some of these results are doubtful; see the notes after them.", "structure": {"cell": {"a": 5.328, "b": 3.551, "c": 9.279, "beta": 97.82}, "sites": [["Ti", "2e", 0.2144, 0.25, 0.3443], ["Se", "2e", 0.0465, 0.25, 0.8203], ["Se", "2e", 0.6132, 0.25, 0.8277], ["Se", "2e", 0.7371, 0.25, 0.4504]], "relaxed_in": "r²SCAN+rVV10", "starting_structure": "a calculated one from the Alexandria database"}, "values": {"electron_mass_mₑ": 0.48, "electron_masses_by_direction_mₑ": {"at 2° from a": 0.19, "at 2° from the normal to the ab plane": 2.2, "along b": 2.7}, "electron_mass_within_layers_mₑ": 0.35, "electron_density_of_states_mass_mₑ": 2.2, "effective_density_of_conduction_states_at_300_K_per_cm3": 8.1e+19, "conduction_bottom_at": "zone-boundary point k = (0.5, 0, 0)", "distance_to_the_next_conduction_band_eV": 0.05, "hole_mass_mₑ": 0.72, "hole_masses_by_direction_mₑ": {"along a": 0.38, "along b": 0.7, "normal to the ab plane": 13}, "hole_mass_within_layers_mₑ": 0.49, "hole_density_of_states_mass_mₑ": 1.5, "effective_density_of_valence_states_at_300_K_per_cm3": 4.7e+19, "valence_top_at": "Γ", "distance_to_the_next_valence_band_eV": 0.0}, "ground_state": {"method": "r²SCAN+rVV10", "program": "dft", "energy_above_hull_meV_per_atom": 11, "magnetic_order": "none"}, "notes_on_the_results": {"notes": ["The gap of these bands, 0.18 eV, is well under HSE06's with spin–orbit coupling, 0.46, so a light band's mass is probably too light.", "The remaining notes are on the crystal's structure and ground state.", "In r²SCAN+rVV10, a gap as narrow as this crystal's is often half the real one, or less."], "on_the_method": {"known_error": "These bands' gap is far from HSE06's, which our tests don't cover, and a light band's mass can then be off by a factor of two or more."}}, "run_times": {"this_property": ["r²SCAN+rVV10 single point with band energies, 5 runs (8 atoms, 140 k-points): from 8 s (bands at 91 k-points) to 30 s (bands at 282 k-points) on 16 vCPUs, summing to 80 s.", "BoltzTraP2, band interpolation and Boltzmann transport (8 atoms, 4 bands, 595 irreducible k-points): 6 s on 4 vCPUs (AMD EPYC).", "Together these used 22 vCPU-minutes."]}}